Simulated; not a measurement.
{"formula": "Ca11Si4O18S", "space_group": "I4/mmm", "property": "electric field gradients and quadrupole couplings", "method": {"name": "r²SCAN", "program": "dft", "known_error": "In our tests on 74 crystals, 83 quadrupole couplings of various elements lay typically 10% from the measured ones, and within 25% four times in five, though small ones can be far off."}, "notes": ["The gradients are for atoms at rest. Vzz is the tensor's principal value of largest size. A coupling is the size of eQVzz/h, for the isotope's tabulated quadrupole moment Q (Stone, IAEA, INDC(NDS)-0833, 2021). A site's number counts its element's sites in the structure's order.", "The remaining notes are on the crystal's structure and ground state.", "A measured crystal that otherwise matches it is reported with a distortion to a lower symmetry, which the calculated one lacks.", "The gap in r²SCAN is typically 20 to 30% too narrow, by our tests."], "caution": "Some of these results are doubtful; see the notes after them.", "structure": {"cell": {"a": 10.425, "c": 8.829}, "sites": [["Ca", "2a", 0, 0, 0], ["Ca", "4c", 0, 0.5, 0], ["Ca", "16n", 0, 0.2492, 0.3011], ["Si", "8h", 0.2107, 0.2107, 0], ["O", "4d", 0, 0.5, 0.25], ["O", "16l", 0.1813, 0.3642, 0], ["O", "16m", 0.1446, 0.1446, 0.149], ["S", "2b", 0, 0, 0.5]], "relaxed_in": "r²SCAN", "starting_structure": "a measured one from the Crystallography Open Database"}, "values": {"sites": {"Ca1": {"Vzz_1e21_V_per_m2": 1.0, "asymmetry": 0.0, "isotope": "43Ca", "quadrupole_coupling_size_MHz": 0.991, "highest_NQR_line_MHz": 0.212}, "Ca2": {"Vzz_1e21_V_per_m2": -6.45, "asymmetry": 0.5, "isotope": "43Ca", "quadrupole_coupling_size_MHz": 6.37, "highest_NQR_line_MHz": 1.33}, "Ca3": {"Vzz_1e21_V_per_m2": 5.25, "asymmetry": 0.78, "isotope": "43Ca", "quadrupole_coupling_size_MHz": 5.18, "highest_NQR_line_MHz": 1.04}, "Si": {"Vzz_1e21_V_per_m2": 0.51, "asymmetry": 0.95}, "O1": {"Vzz_1e21_V_per_m2": -5.62, "asymmetry": 0.0, "Vzz_axis": "along c (towards a neighbouring Ca)", "isotope": "17O", "quadrupole_coupling_size_MHz": 3.48, "highest_NQR_line_MHz": 1.04}, "O2": {"Vzz_1e21_V_per_m2": 3.78, "asymmetry": 0.15, "Vzz_axis": "at right angles to c (towards a neighbouring Si)", "isotope": "17O", "quadrupole_coupling_size_MHz": 2.34, "highest_NQR_line_MHz": 0.699}, "O3": {"Vzz_1e21_V_per_m2": 4.06, "asymmetry": 0.31, "Vzz_axis": "towards a neighbouring Si", "isotope": "17O", "quadrupole_coupling_size_MHz": 2.51, "highest_NQR_line_MHz": 0.74}, "S": {"Vzz_1e21_V_per_m2": 1.21, "asymmetry": 0.0, "isotope": "33S", "quadrupole_coupling_size_MHz": 2.03, "highest_NQR_line_MHz": 1.02}}}, "ground_state": {"method": "r²SCAN", "program": "dft", "energy_above_hull_meV_per_atom": 21, "magnetic_order": "none"}, "notes_on_the_results": {"notes": ["By Löwdin's projections, O1's p orbital along the axis of Vzz holds 1.75 electrons, and the two across it 1.67 each on average; O2's p orbital along the axis of Vzz holds 1.64 electrons, and the two across it 1.75 each on average; O3's p orbital along the axis of Vzz holds 1.64 electrons, and the two across it 1.75 each on average. These counts move charge from anions to cations, so they compare only between sites with like neighbours, and to about 0.03 electron. In our tests an imbalance of under 0.2 electron followed the gradient poorly.", "Where the asymmetry is near 1, Vzz's sign and axis say little.", "The remaining notes are on the crystal's structure and ground state.", "The crystal's relaxation began in space group I-4m2 with 34 atoms in the primitive cell, and ended within 0.03 Å of the higher symmetry of space group I4/mmm."]}, "run_times": {"this_property": ["r²SCAN single point with electric field gradients (34 atoms, 5×5×5 k-mesh): 9 s on 16 vCPUs (AMD EPYC).", "r²SCAN single point (34 atoms, 5×5×5 k-mesh): 12 s on 16 vCPUs (AMD EPYC).", "Together these used 5.6 vCPU-minutes."]}}